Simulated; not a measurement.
{"material": "amorphous SiO₂/largely crystalline HfO₂ with an oxide layer of 75% Sn and 25% Ce", "family": "dipole layers between amorphous silica and largely crystalline hafnia", "design": {"dopant": "Sn", "codopant": "Ce", "share": 25}, "added_cations_1e14_per_cm2": {"Ce": 1.81, "Sn": 5.44}, "method": "Learned potentials made this structure. NEP89 quenched the two films, and PET-MAD relaxed them, and then, with every mass set to 25 u, melted the middle of the stack at 5000 K, held it at 3200 K for 4.5 ps, cooled it to 1400 K in 9 ps and then to 100 K, and relaxed it. r²SCAN at 500 eV (PAW, Γ point, dipole correction) then relaxed it for up to 12 steps, towards 0.12 eV/Å. Atoms tagged 0 stayed where the potentials put them, and those tagged 2 moved as one body. The undoped stacks' and crystalline oxides' values were calculated beforehand in the DFT code, with the same PAW files. A threshold shift is the vacuum step of a blank, which is the same stack with a layer of HfO₂, less this stack's.", "check_against_measurements": "This method missed its check: for six elements, differences between mean shifts were 0.32 V off, where 0.25 was allowed and predicting no change gives 0.44. That supports a large change's direction, and not its size. The other quantities are unchecked. No measured shift was compared for Ce. No measured shift was compared for Sn.", "limits": "There is no silicon channel, gate metal or fixed charge, and the layer was put at the interface by hand. The potentials have no explicit long-range electrostatics. PET-MAD's energies favour large dipoles more than r²SCAN's do, so it probably exaggerates differences between layers. The slab's free faces can set its gap. The melt's height is fixed by an assumed volume for each oxide, which the added thickness mostly repeats.", "note": "This is one small glass. Its step scatters from glass to glass by 0.6 to 1.2 V, depending on the layer, so only the mean of many is a prediction. A state's shares are as the DFT code divides it among the atoms, and another division would give other shares.", "zero_of_the_shifts": "The blank only adds HfO₂ to HfO₂, which should shift nothing, yet its vacuum step lies 0.26 ± 0.05 V from that of the stack with no layer, for an unknown cause. So the zero of these shifts is unsure by about that much, and those from the blank were mostly more negative than the measured ones. This layer's mean shift is negative from the blank and positive from the stack with no layer, so the calculation doesn't show which way it moves a threshold.", "threshold_shift_of_all_cells_V": {"mean": -0.17, "standard_error": 0.061, "cells": 120, "mean_from_the_stack_with_no_layer": 0.108}, "r2SCAN": {"vacuum_step_hafnia_less_silica_eV": 0.042, "slab_gap_eV": 0.753, "highest_filled_state_shares": {"O": 0.95, "Si": 0.0, "Hf": 0.04, "Sn": 0.0, "Ce": 0.0}, "lowest_empty_state_shares": {"O": 0.03, "Si": 0.0, "Hf": 0.0, "Sn": 0.0, "Ce": 0.97}, "threshold_shift_V": -1.459, "largest_force_left_eV_per_angstrom": 0.074, "dopants": {"Ce": {"effective_coordination_number": 4.47, "oxygen_bond_angstrom": 2.219, "share_of_its_oxygens_on_Si": 0.45, "share_of_its_oxygens_on_Hf": 0.64}, "Sn": {"effective_coordination_number": 4.89, "oxygen_bond_angstrom": 2.03, "share_of_its_oxygens_on_Si": 0.4, "share_of_its_oxygens_on_Hf": 0.56}}, "Si_O_Si_bridges": 39, "oxygens_on_one_Si": 18, "O_O_bonds": 0}, "structure_from_the_learned_potentials": {"cell_angstrom": [10.5, 10.5, 30.0], "elements": "O O O O O O Si O O O O O Si Si O O Si O O Si O O Si Si O O O Si O Si Si O O O O O Si O O O Si O O Si Si Si O Si Si Si Si Si O O Si Si O O O O O Si O O Si O O O O O O O Hf O Hf Hf O Hf Hf Hf O Hf O O O O O O O Hf Hf O Hf Hf O O O O Hf O O O Hf O O O O Hf O O O O O Hf O O O Hf Hf Hf O Hf O O O Hf Hf O O O O O O O O O O Hf Hf O O O Hf O O Sn O Sn Sn Sn O O Ce O Ce O Sn Sn O O O O O O O O O O", "tags": "110111010000111101000011111101010110011010100010111110011111100110000001211121212222122121212111212211212112111221112111122221221122122221211122111111111111111111111111", "positions_angstrom": [[0.477, 4.586, 12.692], [1.94, 0.92, 13.309], [5.738, 10.232, 6.559], [6.398, 8.931, 11.05], [1.414, 9.934, 16.801], [4.237, 0.259, 11.008], [6.43, 6.566, 7.787], [3.869, 8.363, 11.734], [1.25, 0.537, 7.672], [0.655, 1.933, 5.551], [3.642, 8.702, 6.997], [6.142, 5.999, 9.309], [1.472, 5.842, 12.523], [6.306, 5.632, 10.848], [10.04, 1.384, 9.377], [1.924, 2.014, 15.873], [0.728, 7.141, 8.188], [4.906, 2.468, 9.757], [9.621, 7.134, 5.641], [8.644, 1.46, 8.526], [10.139, 5.967, 7.945], [3.02, 0.403, 5.879], [2.954, 9.553, 16.443], [9.09, 1.674, 13.949], [3.788, 2.579, 14.138], [8.114, 8.459, 13.1], [0.349, 7.166, 12.306], [3.728, 6.991, 10.88], [0.461, 9.756, 5.446], [5.012, 9.543, 11.786], [0.999, 1.764, 8.708], [4.883, 6.026, 11.453], [2.16, 6.698, 7.536], [0.899, 7.579, 9.741], [6.595, 4.068, 11.073], [4.944, 6.432, 7.072], [1.363, 0.512, 6.055], [7.6, 2.417, 9.329], [0.08, 6.779, 17.536], [7.773, 0.113, 8.3], [3.835, 1.232, 9.771], [8.379, 9.39, 6.129], [7.494, 6.516, 11.501], [7.14, 9.61, 7.186], [4.124, 10.233, 6.936], [3.674, 7.267, 7.708], [4.044, 9.755, 17.72], [10.28, 2.947, 6.536], [0.182, 8.243, 11.006], [7.72, 8.126, 11.536], [0.803, 10.338, 12.976], [6.41, 2.587, 10.392], [7.804, 4.216, 15.279], [0.056, 8.493, 7.592], [9.87, 8.713, 6.14], [2.762, 1.39, 14.667], [8.157, 6.987, 20.684], [0.848, 9.641, 11.485], [2.685, 4.575, 16.317], [2.846, 5.133, 18.711], [0.372, 2.876, 18.403], [9.252, 5.818, 6.589], [8.962, 2.128, 7.074], [9.095, 8.438, 10.72], [8.126, 5.648, 19.702], [9.746, 4.379, 5.945], [3.961, 7.389, 9.303], [6.796, 8.162, 7.85], [7.65, 5.815, 6.994], [4.055, 0.388, 8.43], [0.745, 3.134, 7.852], [2.279, 1.798, 9.732], [5.121, 6.804, 23.024], [7.124, 4.626, 20.386], [6.754, 2.714, 20.161], [0.476, 1.377, 17.201], [5.12, 2.92, 24.497], [7.321, 8.836, 20.503], [3.37, 4.216, 24.127], [0.009, 3.011, 20.337], [1.621, 2.92, 24.499], [6.872, 9.467, 24.125], [10.371, 0.437, 22.739], [6.87, 2.966, 22.543], [8.634, 2.167, 20.747], [5.123, 8.172, 24.495], [5.12, 0.112, 24.549], [5.122, 1.604, 20.967], [3.369, 2.965, 22.542], [6.8, 4.732, 16.873], [3.371, 9.466, 24.125], [5.472, 2.961, 16.533], [6.868, 4.216, 24.127], [0.889, 6.21, 19.343], [3.034, 1.701, 18.422], [7.687, 5.984, 18.161], [3.371, 0.438, 22.735], [5.307, 9.27, 20.151], [8.619, 6.802, 23.025], [10.374, 8.216, 22.538], [2.632, 9.78, 20.263], [0.077, 0.077, 18.84], [10.371, 9.464, 24.126], [4.904, 7.246, 18.409], [3.372, 5.688, 22.738], [6.207, 1.077, 18.789], [8.863, 8.914, 15.555], [1.62, 6.802, 23.023], [1.172, 1.43, 20.924], [6.245, 7.919, 15.672], [9.669, 5.066, 19.785], [8.621, 8.171, 24.496], [8.62, 0.113, 24.554], [3.502, 4.745, 20.707], [2.5, 5.891, 13.77], [1.545, 4.322, 20.642], [10.372, 2.964, 22.545], [6.937, 9.438, 14.68], [0.345, 9.954, 20.65], [4.16, 0.491, 19.571], [9.035, 0.938, 16.976], [5.122, 1.553, 23.024], [3.372, 8.215, 22.54], [1.62, 5.362, 24.55], [5.12, 5.362, 24.552], [7.155, 1.538, 17.116], [1.621, 1.552, 23.026], [8.622, 2.921, 24.5], [8.814, 9.935, 20.928], [3.488, 0.057, 15.252], [8.617, 5.362, 24.553], [6.869, 5.688, 22.737], [2.055, 6.776, 20.927], [6.874, 8.217, 22.539], [1.62, 8.17, 24.494], [6.873, 0.44, 22.737], [1.622, 0.111, 24.552], [3.607, 7.974, 20.126], [10.37, 4.216, 24.129], [4.739, 6.423, 20.922], [9.849, 6.118, 14.855], [2.352, 7.568, 18.544], [8.623, 1.553, 23.028], [10.368, 5.688, 22.739], [5.542, 9.898, 13.266], [3.43, 6.507, 17.204], [3.175, 8.019, 15.938], [9.583, 4.326, 14.178], [3.712, 3.365, 17.692], [5.861, 8.712, 17.467], [0.846, 9.138, 14.052], [4.767, 3.713, 19.452], [6.213, 2.69, 13.536], [7.469, 3.274, 18.148], [9.922, 8.686, 17.684], [9.831, 0.542, 13.084], [9.827, 7.907, 14.17], [3.781, 4.643, 14.646], [7.585, 8.832, 18.481], [0.062, 8.097, 19.737], [6.476, 1.641, 11.694], [2.385, 6.104, 11.192], [8.577, 2.954, 13.019], [6.276, 10.383, 16.346], [4.978, 5.524, 16.227], [7.677, 1.094, 14.562], [5.443, 4.554, 13.611], [10.047, 2.498, 14.989]]}, "structure_after_r2SCAN": {"cell_angstrom": [10.5, 10.5, 30.0], "elements": "O O O O O O Si O O O O O Si Si O O Si O O Si O O Si Si O O O Si O Si Si O O O O O Si O O O Si O O Si Si Si O Si Si Si Si Si O O Si Si O O O O O Si O O Si O O O O O O O Hf O Hf Hf O Hf Hf Hf O Hf O O O O O O O Hf Hf O Hf Hf O O O O Hf O O O Hf O O O O Hf O O O O O Hf O O O Hf Hf Hf O Hf O O O Hf Hf O O O O O O O O O O Hf Hf O O O Hf O O Sn O Sn Sn Sn O O Ce O Ce O Sn Sn O O O O O O O O O O", "tags": "110111010000111101000011111101010110011010100010111110011111100110000001211121212222122121212111212211212112111221112111122221221122122221211122111111111111111111111111", "positions_angstrom": [[0.41, 4.759, 12.776], [1.835, 1.17, 13.228], [5.738, 10.232, 6.559], [6.354, 8.967, 11.037], [1.224, 10.303, 16.73], [4.213, 0.301, 11.003], [6.43, 6.566, 7.787], [3.816, 8.402, 11.706], [1.25, 0.537, 7.672], [0.655, 1.933, 5.551], [3.642, 8.702, 6.997], [6.142, 5.999, 9.309], [1.431, 5.985, 12.544], [6.28, 5.685, 10.86], [10.041, 1.377, 9.368], [1.761, 2.35, 15.782], [0.728, 7.141, 8.188], [4.916, 2.484, 9.727], [9.621, 7.134, 5.641], [8.644, 1.46, 8.526], [10.139, 5.967, 7.945], [3.02, 0.403, 5.879], [2.768, 9.908, 16.41], [8.993, 1.878, 13.822], [3.674, 2.857, 14.066], [8.061, 8.564, 13.101], [0.357, 7.328, 12.316], [3.684, 7.018, 10.879], [0.461, 9.756, 5.446], [4.968, 9.57, 11.776], [0.999, 1.764, 8.708], [4.848, 6.062, 11.445], [2.16, 6.698, 7.536], [0.864, 7.633, 9.735], [6.541, 4.111, 11.074], [4.944, 6.432, 7.072], [1.363, 0.512, 6.055], [7.612, 2.432, 9.337], [-0.134, 7.168, 17.492], [7.773, 0.113, 8.3], [3.837, 1.256, 9.756], [8.379, 9.39, 6.129], [7.464, 6.572, 11.516], [7.14, 9.61, 7.186], [4.124, 10.233, 6.936], [3.674, 7.267, 7.708], [3.847, 10.145, 17.693], [10.28, 2.947, 6.536], [0.159, 8.35, 10.99], [7.688, 8.191, 11.549], [0.726, 10.554, 12.888], [6.408, 2.623, 10.389], [7.72, 4.436, 15.321], [0.056, 8.493, 7.592], [9.87, 8.713, 6.14], [2.612, 1.696, 14.602], [7.926, 7.416, 20.633], [0.794, 9.784, 11.423], [2.564, 4.894, 16.299], [2.637, 5.514, 18.677], [0.145, 3.262, 18.329], [9.252, 5.818, 6.589], [8.962, 2.128, 7.074], [9.059, 8.497, 10.718], [7.902, 6.067, 19.675], [9.746, 4.379, 5.945], [3.961, 7.389, 9.303], [6.796, 8.162, 7.85], [7.65, 5.815, 6.994], [4.055, 0.388, 8.43], [0.745, 3.134, 7.852], [2.285, 1.824, 9.712], [4.887, 7.239, 22.991], [6.897, 5.043, 20.35], [6.524, 3.135, 20.172], [0.283, 1.748, 17.141], [4.886, 3.355, 24.464], [7.078, 9.263, 20.485], [3.136, 4.651, 24.094], [-0.225, 3.41, 20.278], [1.387, 3.356, 24.467], [6.638, 9.902, 24.092], [10.137, 0.872, 22.706], [6.636, 3.401, 22.51], [8.404, 2.581, 20.718], [4.889, 8.607, 24.462], [4.886, 0.547, 24.516], [4.876, 2.017, 20.943], [3.134, 3.4, 22.51], [6.65, 5.086, 16.847], [3.136, 9.901, 24.092], [5.244, 3.349, 16.539], [6.634, 4.651, 24.094], [0.674, 6.597, 19.292], [2.79, 2.068, 18.391], [7.474, 6.37, 18.122], [3.136, 0.873, 22.702], [5.059, 9.682, 20.146], [8.384, 7.237, 22.992], [10.14, 8.652, 22.506], [2.395, 10.166, 20.237], [-0.077, 0.46, 18.791], [10.137, 9.899, 24.093], [4.704, 7.64, 18.378], [3.138, 6.124, 22.705], [5.994, 1.438, 18.81], [8.801, 9.222, 15.497], [1.386, 7.237, 22.99], [0.936, 1.844, 20.884], [6.188, 8.22, 15.743], [9.44, 5.476, 19.748], [8.387, 8.606, 24.463], [8.386, 0.548, 24.521], [3.244, 5.157, 20.724], [2.497, 6.086, 13.75], [1.303, 4.712, 20.587], [10.137, 3.399, 22.512], [6.882, 9.668, 14.673], [0.131, 10.36, 20.627], [3.914, 0.881, 19.587], [8.811, 1.293, 16.983], [4.888, 1.988, 22.992], [3.138, 8.65, 22.508], [1.386, 5.797, 24.517], [4.886, 5.797, 24.519], [6.934, 1.875, 17.164], [1.386, 1.987, 22.994], [8.388, 3.356, 24.467], [8.594, 10.352, 20.841], [3.339, 0.379, 15.208], [8.383, 5.797, 24.52], [6.635, 6.123, 22.704], [1.859, 7.134, 20.88], [6.64, 8.652, 22.507], [1.386, 8.606, 24.461], [6.639, 0.875, 22.704], [1.387, 0.547, 24.52], [3.381, 8.364, 20.085], [10.135, 4.651, 24.096], [4.51, 6.833, 20.89], [9.747, 6.332, 14.858], [2.146, 7.942, 18.49], [8.388, 1.989, 22.995], [10.134, 6.124, 22.706], [5.467, 9.942, 13.249], [3.259, 6.866, 17.178], [3.009, 8.374, 15.91], [9.468, 4.526, 14.214], [3.507, 3.741, 17.741], [5.656, 9.105, 17.441], [0.751, 9.389, 14.001], [4.54, 4.106, 19.47], [6.109, 2.865, 13.492], [7.247, 3.648, 18.143], [9.702, 9.083, 17.693], [9.759, 0.782, 12.932], [9.782, 8.124, 14.196], [3.757, 4.872, 14.698], [7.358, 9.258, 18.463], [-0.131, 8.478, 19.72], [6.454, 1.711, 11.709], [2.334, 6.146, 11.184], [8.462, 3.209, 12.981], [6.126, 10.743, 16.245], [4.843, 5.921, 16.171], [7.589, 1.268, 14.392], [5.434, 4.752, 13.65], [9.909, 2.657, 14.935]]}, "run_times": ["melt and quench of 2 cells with the learned potential PET-MAD, 64 runs (168 atoms): 2,030 to 7,468 s each on 4 vCPUs (AMD EPYC, Intel Xeon).", "r²SCAN relaxation, 128 runs (168 atoms): 374 to 7,427 s each on 16 vCPUs (AMD EPYC, Intel Xeon).", "HSE06 single point, 3 runs (168 atoms): 549 to 1,929 s each on 16 vCPUs (AMD EPYC, Intel Xeon)."]}